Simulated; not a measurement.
{"step": "SiHCl3* → SiHCl2* + Cl*", "covered_by": "(EtCp)*, 3 in the cell, or 1.9 a nm²", "abbreviations": {"EtCp": "ethylcyclopentadienyl, C7H9"}, "face": "CoSi(100)", "about": "Part of a network of reactions for the thermal atomic layer deposition of CoSi on itself. The slab was cut from the crystal at rev-vdW-DF2's lattice (a = 4.419 Å), and is 7.5 Å thick, with its lowest 50% of atoms held and Co and Si outermost. In rev-vdW-DF2 it had the lowest surface energy, by only 1 to 3%, of 29 endings of 6 low-index faces that aren't polar, each in its smallest cell, at chemical potentials midway between those of the film's equilibria with its two neighbouring solids. In rev-vdW-DF2's tests of this slab with Cl, CO and an adatom, a finer k-mesh than the energies' moved an energy of adsorption by up to 0.008 eV (0.5%), a wider cell (where the site was the same) by 0.005 eV (0.3%), and more held layers by 0.01 eV (0.7%), where the percentages are of those energies' mean size. The clean slab has no moment in rev-vdW-DF2, but r²SCAN+rVV10 has a magnetic state that is 20 meV an atom lower, which isn't used.", "method": "Plane-wave PAW DFT in our DFT code. rev-vdW-DF2 made the structures and vibrations, from starts that learned potentials proposed, and r²SCAN+rVV10, optB88-vdW and RPBE are single points on those structures. optB88-vdW is close kin to rev-vdW-DF2, so their agreement shows little. RPBE has no dispersion, so it binds large fragments too weakly, to the slab and to each other. A star marks what is adsorbed. Energies are electronic, with no zero-point energy unless they say so. PET-MAD ran with D3 dispersion. The slab is Co64Si64, with its lowest 64 atoms held, in a cell of 1.56 nm² by 27.5 Å, with a dipole correction. Its k-mesh is 2×2 shifted for structures and 2×2 shifted for energies, which are extrapolated from a Gaussian smearing of 0.2 eV. Each energy had a search for lower electronic states. rev-vdW-DF2's also tested for a magnet, and the other methods have spin only where it found one. In a bond or a structure the slab's atoms are marked (s) and the layer's (l), and z is from the slab's highest atom under the layer alone. Atoms count as bonded within 1.22 times the sum of their covalent radii plus 0.1 Å, and hollows of different stacking aren't told apart. Wavenumbers are with the slab held still, so by the reduced mass the stretch of a bond to one of its atoms is too low, by up to about half where that atom is much the lighter. The layer is held still too, so the stretch of a heavy atom's bond to one of its light atoms can be several times too low. The layer's copies are spectators, and whatever the equation names is added to them. Every structure has that same count, which stay whole on the slab but are arranged anew, and its energy is taken against the layer alone, as its own search arranged it, which needn't be the lowest way. What is added can squeeze the spectators into the rest of a small cell, which can cost more than on a wide face at this coverage. Only a metal atom that is added, bare or in a complex, may bond to spectators, and not if one of its ligands is their like. Any other bond to one counts as another species, and so as another step. Whether such a layer would form, or last at a process's temperature, isn't tested here. Each reactant and product is at its lowest found, in a cell of its own with the whole layer. But SiHCl3* was sought by landing the free molecule, so a lower form may lie behind a barrier. A path may pass through such a form, and the values still count from the given one.", "the_layer_alone_in_rev-vdW-DF2": {"copies_by_their_bonds": {"C to 1 Co (×2); C to 1 Si": 3}}, "search": "The learned potential PET-MAD began 18 scans and 40 guesses with the bonds half made, tried tops in 128 further arrangements of the spectators, and refined the lowest. DFT tried 3 of its lowest paths, and a lower one may exist. Moves between sites, of the spectators too, are taken to be faster than the step.", "known_errors": ["Against 15 barriers of small molecules on Ru, Rh, Ir and NiAl, derived from measurements (three are those of functionals that match molecular beams, one of them RPBE), the mean absolute error was 0.41 eV (46% of the mean size) in rev-vdW-DF2, 0.50 (55%) in r²SCAN+rVV10, 0.35 (39%) in optB88-vdW and 0.16 (18%) in RPBE. On average rev-vdW-DF2 put the 7 from the gas 0.56 eV (77%) too low, the 5 splittings on the surface 0.29 eV (31%) too low and the 3 recombinations 0.28 eV (22%) too high. In rev-vdW-DF2, 29 differences between them of over 0.2 eV (0.87 on average) were 58% off, and 86% had the right sign. So rev-vdW-DF2 missed our pass mark (0.2 eV and 25%, with differences under 50% off and 85% right in sign). RPBE met it. Trends between faces are barely tested. No measured case had a halogen, a precursor or a large ligand, or was on Mo or a silicide.", "That check is of clean faces. Among spectators only two values were checked, water's binding among O on Ru and CO's barrier to burning among O on Rh (with 0.44 of a layer, against the measured 0.5), and the mean absolute error was 0.18 eV (20% of the mean size) in rev-vdW-DF2, 0.33 (37%) in r²SCAN+rVV10, 0.18 (21%) in optB88-vdW and 0.27 (30%) in RPBE. These are too few for a pass.", "A lower arrangement may exist. A fragment that is no step's reactant has seldom had such a start.", "Of 161 random states and tops on covered faces, a search twice as long from another seed found one lower by over 0.1 eV for 29 (18%), by 1.12 eV at most, and only a higher one for 25. It found one for 1 of the 2 that had none.", "In 14 random cases with no spin in the narrower cells, VASP's r²SCAN+rVV10 gave the saddles' heights over their two ends within 0.008 eV of this program's on average (1.0% of their mean size), and 0.04 eV at worst."], "outcome": "The top is a saddle that was converged on DFT's forces, with a negative curvature along its mode. DFT relaxations from its two sides gave the structures before and after it. Those could stop at 0.05 eV/Å, so either may be a shelf and no true minimum. It's the highest point of a path of several stages, not all of which DFT followed. The reactants are still whole on both sides of this saddle, so it only changes how they're bound. A further search went on from there towards the products, and its top lies 0.80 eV lower in rev-vdW-DF2, though that is no converged saddle.", "top_above_the_reactants_eV": {"covered": {"rev-vdW-DF2": 0.22, "r²SCAN+rVV10": 0.25, "optB88-vdW": 0.26, "RPBE": 0.38, "range": "0.16 eV, 58% of their mean size (0.04 eV without RPBE)"}}, "top_above_the_free_molecule_eV": {"covered": {"rev-vdW-DF2": -0.38, "r²SCAN+rVV10": -0.4, "optB88-vdW": -0.49, "RPBE": 0.78, "range": "1.27 eV, 248% of their mean size (0.11 eV without RPBE)", "signs": "differ, but only by RPBE's"}, "clean": {"r²SCAN+rVV10": -1.27, "optB88-vdW": -0.98, "RPBE": 0.11}}, "top_above_the_products_eV": {"covered": {"rev-vdW-DF2": 1.44, "r²SCAN+rVV10": 1.59, "optB88-vdW": 1.35, "RPBE": 1.45, "range": "0.24 eV, 16% of their mean size (0.24 eV without RPBE)"}, "clean": {"r²SCAN+rVV10": 0.88, "optB88-vdW": 0.73}}, "reaction_energy_eV": {"covered": {"rev-vdW-DF2": -1.22, "r²SCAN+rVV10": -1.34, "optB88-vdW": -1.09, "RPBE": -1.07, "range": "0.27 eV, 23% of their mean size (0.25 eV without RPBE)", "signs": "agree"}, "clean": {"r²SCAN+rVV10": -0.89, "optB88-vdW": -0.51, "RPBE": -0.68}}, "rise_of_the_top_from_the_clean_face_eV": {"r²SCAN+rVV10": 0.87, "optB88-vdW": 0.49, "RPBE": 0.66, "signs": "agree"}, "rates": {"about": "By transition-state theory, at kT/h over the highest in free energy of the top and the two sides, with no tunnelling, diffusion or count of equivalent paths. Where two fragments meet, a constant is per site, and is to be multiplied by both coverages. The adsorbate's atoms vibrate harmonically on a rigid slab, with imaginary modes and those under 50 cm⁻¹ raised to that, which understates the entropy of what is loosely bound. They leave out the layer's own vibrations and the entropy of its arrangements.", "°C": [200, 300, 400], "forward": {"rev-vdW-DF2_zero_point_change_to_the_top_eV": -0.03, "rev-vdW-DF2_prefactor_over_the_top_at_300_°C_per_s": "1.5e+12", "log10_rate_constant_per_s": {"rev-vdW-DF2": [10.2, 10.6, 10.8], "r²SCAN+rVV10": [9.8, 10.2, 10.6], "optB88-vdW": [9.7, 10.2, 10.5], "RPBE": [8.4, 9.1, 9.6], "range": [1.8, 1.5, 1.2], "range_without_RPBE": [0.5, 0.4, 0.3]}}, "backward": {"rev-vdW-DF2_zero_point_change_to_the_top_eV": 0.02, "rev-vdW-DF2_prefactor_over_the_top_at_300_°C_per_s": "3.5e+12", "log10_rate_constant_per_s": {"rev-vdW-DF2": [-2.9, -0.2, 1.7], "r²SCAN+rVV10": [-4.6, -1.6, 0.5], "optB88-vdW": [-2.0, 0.5, 2.3], "RPBE": [-3.1, -0.4, 1.5], "range": [2.6, 2.1, 1.8], "range_without_RPBE": [2.6, 2.1, 1.8]}}, "from_the_gas": {"about": "Of an ideal gas that is trapped at every collision, and then either leaves or takes this step, on 15 sites a nm². It assumes a free way to where the path begins, which may be a ready hole in the layer, so the real chance may be orders of magnitude lower.", "collisions_per_site_and_s_at_10_Pa": [6900.0, 6300.0, 5800.0], "log10_chance_per_collision_if_the_way_in_is_free": {"rev-vdW-DF2": [-0.6, -1.0, -1.3], "r²SCAN+rVV10": [-0.4, -0.8, -1.2], "optB88-vdW": [-0.1, -0.3, -0.6], "RPBE": [-12.8, -11.1, -10.0], "range": [12.7, 10.8, 9.4], "range_without_RPBE": [0.5, 0.7, 0.7]}}}, "in_rev-vdW-DF2": {"apart": {"SiHCl3*": "Cl to 1 Co", "Cl*": "Cl to 1 Co", "SiHCl2*": "Si to 2 Co and 2 Si; H to 1 Co"}, "along_the_path": {"before": {"eV_against_the_top_on_the_structures_mesh": -0.2, "parting_Cl1–Si2_Å": 2.04, "bonded": "Cl to 1 Co"}, "top": {"eV_against_the_top_on_the_structures_mesh": 0.0, "parting_Cl1–Si2_Å": 2.13, "bonded": "Cl to 1 Co (×2); Si to 1 Si"}, "after": {"eV_against_the_top_on_the_structures_mesh": -0.74, "parting_Cl1–Si2_Å": 2.36, "bonded": "Cl to 1 Co (×2); Si to 1 Si"}}, "at_the_top": {"bonds_to_the_slab_Å": {"Cl1–Co(s)": [2.49], "Si2–Si(s)": [2.9], "Cl5–Co(s)": [2.41]}, "own_bonds_Å": {"Cl1–Si2": 2.13, "Si2–H3": 1.48, "Si2–Cl4": 2.08, "Si2–Cl5": 2.13}, "bader_charge_e": -0.15, "bader_charges_e": {"Cl1": -0.7, "Si2": 2.58, "H3": -0.6, "Cl4": -0.73, "Cl5": -0.7}, "work_function_eV": {"the_layer_alone": 4.06, "with_it": 4.19}, "wavenumbers_cm-1": "110i 33 49 78 89 100 156 189 200 313 465 476 644 699 2186", "to_the_nearest_spectators_Å": ["Cl1–H(l) 2.69", "Cl5–H(l) 2.69", "Cl1–H(l) 4.10"], "structure_Å": "Cl1 0.00 0.00 2.35; Si2 0.72 -1.97 2.69; H3 -0.24 -3.04 2.32; Cl4 0.77 -1.97 4.77; Cl5 2.71 -2.59 2.29; Co(s) -0.39 0.16 -0.11; Si(s) 0.58 -1.97 -0.20; Co(s) 2.72 -2.96 -0.09; H(l) 1.78 2.00 2.09; H(l) 4.65 -0.92 3.15; H(l) -2.19 3.47 2.25"}}, "notes": ["SiHCl3* is bound differently on the clean face (Si to 1 Co; Cl to 1 Co (×2)), so the two faces' values are of unlike states.", "Some of the clean face's values are from a cell of another width.", "The two faces' tops are bound in unlike ways, so their difference includes a change of path.", "In RPBE the reactant lies above the free molecule at this structure, so barriers and rates from that state mean little there."], "doubts": ["The barrier to getting through the layer from the gas has no estimate here, and may be what limits this step.", "Some of these results are doubtful; see the notes after them."], "notes_on_the_results": {"doubts": ["On PET-MAD 6 of 56 starts of SiHCl3* broke up, so it may split where it reaches the slab, as most of those starts put it in a ready hole in the layer. Its state is only the lowest that stayed whole.", "SiHCl3* on the clean face has a pose 0.54 eV lower in rev-vdW-DF2 that counts as broken, though its Si–H distance is only 1.91 Å, so its energy depends on where a bond is taken to end.", "In rev-vdW-DF2 4 of 5 starts of SiHCl3* on the clean face didn't stay as they were. The lowest of those became SiCl3* + H*, 0.54 eV below the given state, which may be short-lived.", "On PET-MAD 16 of 112 starts of SiHCl3* on the clean face broke up, so it may split as it lands. Its state is only the lowest that stayed whole."]}, "run_times": ["a search for a fragment's layers with the learned potential PET-MAD (288 atoms): 15,707 s on 16 vCPUs (AMD EPYC).", "anneals by molecular dynamics, and relaxations with a learned potential, and not DFT (176 atoms): 137 s on one shared H100.", "relaxations with a learned potential, and not DFT (176 atoms): 2 s on one shared H100.", "rev-vdW-DF2 relaxation of a slab in our DFT code, 4 runs (176 atoms): 297 to 622 s each on 16 vCPUs (AMD EPYC).", "rev-vdW-DF2 single point on a slab in our DFT code, with a search for lower electronic states, 3 runs (176 to 181 atoms): 63 to 3,667 s each on 16 vCPUs (AMD EPYC, Intel Xeon).", "a search for a fragment's poses with the learned potential PET-MAD (133 atoms): 1,006 s on 16 vCPUs (AMD EPYC).", "a search for a step's saddles with the learned potential PET-MAD, 3 runs (133 to 181 atoms): 2,263 to 8,862 s each on 16 vCPUs (AMD EPYC, Intel Xeon).", "a search for a fragment's poses among spectators with the learned potential PET-MAD (181 atoms): 1,113 s on 16 vCPUs (Intel Xeon).", "rev-vdW-DF2 search for a saddle and its ends in our DFT code, with the learned potential PET-MAD choosing the steps, 2 runs (181 atoms): 2,902 to 5,865 s each on 16 vCPUs (Intel Xeon).", "r²SCAN+rVV10 single point on a slab in our DFT code, with a search for lower electronic states, 2 runs (176 to 181 atoms): 403 s each on 16 vCPUs (AMD EPYC, Intel Xeon).", "optB88-vdW single point on a slab in our DFT code, with a search for lower electronic states, 2 runs (176 to 181 atoms): 104 to 109 s each on 16 vCPUs (AMD EPYC, Intel Xeon).", "RPBE single point on a slab in our DFT code, with a search for lower electronic states, 2 runs (176 to 181 atoms): 69 to 72 s each on 16 vCPUs (AMD EPYC, Intel Xeon).", "rev-vdW-DF2 force constants of an adsorbate by finite differences in our DFT code (181 atoms): 1,247 s on 16 vCPUs (Intel Xeon)."]}